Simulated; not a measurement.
{"formula": "SnGe7Te8", "space_group": "R3m", "property": "point defect", "of": {"defect": "Sn on Ge's site", "site": ["Ge", "9b", 0.1672, 0.8328, 0.3267]}, "method": {"name": "HSE06 supercell at one k-point, with the atoms held where r²SCAN+rVV10 left them after a search in PBEsol, and corrected for its size", "program": "VASP 6.6.1, with our DFT code for the band gap and the permittivities, and pydefect 0.10.1 for the correction", "known_error": "This sort of defect wasn't checked systematically, but donors' levels deeper than 0.1 eV were 0.3 eV from measured ones on average, and anion vacancies' 0.5 eV."}, "notes": ["An electron that might trap itself beside it wasn't sought. Only the nearest neighbours are listed, so longer bonds may be left out.", "The remaining notes are on the crystal's structure and ground state.", "The ground state's two gaps alone don't show whether spin–orbit coupling has inverted the bands."], "caution": "Some of these results are doubtful; see the notes after them.", "structure": {"cell": {"a": 8.415, "c": 21.837}, "sites": [["Sn", "3a", 0, 0, 0], ["Ge", "3a", 0, 0, 0.4979], ["Ge", "9b", 0.1672, 0.8328, 0.3267], ["Ge", "9b", 0.1662, 0.8338, 0.8279], ["Te", "3a", 0, 0, 0.2611], ["Te", "3a", 0, 0, 0.7614], ["Te", "9b", 0.1619, 0.8381, 0.5923], ["Te", "9b", 0.1685, 0.8315, 0.0964]], "relaxed_in": "r²SCAN+rVV10", "starting_structure": "an ordered model of a disordered alloy, made by putting other elements into a structure from the Materials Project or the Crystallography Open Database and relaxing it with the learned potential PET-OMat"}, "values": {"host_band_gap_eV": 0.56, "stable_charges": [0], "transition_levels": []}, "ground_state": {"method": "r²SCAN+rVV10", "program": "our DFT code", "energy_above_hull_meV_per_atom": 30, "magnetic_order": "none"}, "notes_on_the_results": {"notes": ["Charges from +2 to −2 were calculated, in a supercell of 64 atoms whose images lie 12.1 Å apart. There, at one mean-value k-point, away from Γ, VASP relaxed 15 defect structures with PBEsol, and then, with r²SCAN+rVV10, the best at each charge that the defect held. A relaxation stops, often at its first step in the second functional, once it is predicted to gain under 4 meV more in the first or 8 meV in the second, and that gain is counted. One that runs out of steps may have up to 50 meV left. The size correction (after Kumagai and Oba) uses a static permittivity of 34 to 93 by axis, from our DFT code's perturbation theory with r²SCAN. That functional gives this crystal a direct gap of only 0.38 eV, so the permittivity is a rough one, from a coarse k-mesh that avoids the points of high symmetry. Of three sites it is on the one that is lowest at a charge of 0, by 0.00 and 0.13 eV in PBEsol. Its other charges were started only there, and on another site its levels may differ.", "VASP then ran HSE06 on one of the defect's structures and on the perfect cell, with the atoms held. Those are the states that were stable in r²SCAN or might become so, and the hybrid hasn't tested any other charge. The valence-band top is the perfect cell's highest level, moved by r²SCAN's step from its k-point to the true top, and the gap of 0.6 eV is HSE06's by our DFT code. These values leave out spin–orbit coupling, which narrows the ground state's gap by 0.02 eV.", "The defect is neutral at every Fermi level, with no level found in the gap. No positive state was found to be stable in the gap. No negative state was found to be stable in the gap.", "Counting from the valence-band top, the study from r²SCAN+rVV10's energies, in the same gap, has no level in the gap.", "At a charge of 0, it has 6 Te at 2.95 to 3.30 Å, where Ge had 6 Te at 2.81 to 3.30 Å.", "The remaining notes are on the crystal's structure and ground state.", "In r²SCAN+rVV10, a gap as narrow as this crystal's is often half the real one, or less."]}, "run_times": {"this_property": ["Our DFT code, r²SCAN single point, 2 runs (16 atoms): 9 s (3×3×3 k-mesh) and 27 s (108 k-points) on 4 vCPUs (Intel Xeon 6975P-C).", "Our DFT code, r²SCAN single point with band energies, 4 runs (16 atoms): from 13 s (4×4×4 k-mesh, bands at 3 k-points) to 1.9 min (4×4×4 k-mesh, bands at 50 k-points) on 4 vCPUs, summing to 3.2 min.", "Our DFT code, HSE06 single point with band energies (16 atoms, 50 k-points, bands at 3 k-points): 4.4 min on 16 vCPUs (AMD EPYC).", "Our DFT code, r²SCAN DFPT permittivity and Born charges with their ground state (16 atoms, 25 k-points): 4.3 min on 16 vCPUs (AMD EPYC).", "Our DFT code, r²SCAN DFPT Γ-point phonons with their ground state (16 atoms, 25 k-points): 29 min on 16 vCPUs (AMD EPYC).", "pydefect, finite-size charge corrections, 12 runs: 2 to 3 s each on 4 vCPUs (AMD EPYC), summing to 32 s.", "Its runs, timed or not, include those on the perfect crystal, and the semilocal search for the defect's structures."]}}